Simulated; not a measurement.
{"formula": "RbTlS", "space_group": "P3m1", "property": "band gap", "method": {"name": "HSE06, without phonons or spin–orbit coupling, but for the values that name the coupling", "program": "dft", "known_error": "In our tests on 150 semiconductors to which it gave 1 to 4 eV, HSE06 missed the measured gap by 0.3 eV on average, and was up to about 1 eV too narrow in ionic ones."}, "notes": ["HSE06's band edges were sought on its k-mesh, at points where the ground state's bands lie at or near their edges, and where its own levels pointed to a narrower gap. So a place that symmetry doesn't fix is usually taken from those bands, and is only rough.", "The change that spin–orbit coupling makes to the gap is from HSE06 made self-consistent with it.", "In our tests on 16 gaps under 4 eV, HSE06 with the coupling was 0.2 eV narrower than measured on average, and it can be 1 eV narrower in an ionic crystal.", "Coordinates of k are in the reciprocal axes of the conventional cell."], "caution": "The crystal's structure or ground state is in some doubt; see the notes after the results.", "structure": {"cell": {"a": 4.273, "c": 6.312}, "sites": [["Rb", "1a", 0, 0, 0], ["Tl", "1b", "1/3", "2/3", 0.4557], ["S", "1c", "2/3", "1/3", 0.6819]], "relaxed_in": "r²SCAN+rVV10", "starting_structure": "a calculated one, made by putting other elements into a structure from the Materials Project or the Crystallography Open Database and relaxing it with the learned potential PET-OMat"}, "values": {"band_gap_eV": 2.2, "gap_type": "indirect", "valence_top_at": "near k = (0.1, 0, 0.49)", "conduction_bottom_at": "A", "least_direct_gap_eV": 2.24, "least_direct_gap_at": "A", "band_gap_with_spin_orbit_eV": 2.11, "least_direct_gap_with_spin_orbit_eV": 2.16}, "ground_state": {"method": "r²SCAN+rVV10", "program": "dft", "energy_above_hull_meV_per_atom": 45, "band_gap_eV": 1.84, "band_gap_with_spin_orbit_eV": 1.75, "magnetic_order": "none"}, "notes_on_the_results": {"notes": ["At their nearest, the two edges' k-points lie 0.17 Å⁻¹ apart.", "The remaining notes are on the crystal's structure and ground state.", "The crystal lies 45 meV per atom above another structure of this formula, one from OQMD in space group Pnma."]}, "run_times": {"this_property": ["HSE06 single point with band energies, 2 runs (3 atoms, bands at 2 k-points): 6 s (36 k-points) and 8 s (108 k-points) on 16 vCPUs.", "HSE06+SOC single point with band energies (3 atoms, 36 k-points, bands at 2 k-points): 18 s on 16 vCPUs (AMD EPYC).", "Together these used 8.5 vCPU-minutes."]}}